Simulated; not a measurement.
{"formula": "C5H6N4O3", "space_group": "P2_1/c", "property": "spin–orbit splittings at the band edges", "method": {"name": "r²SCAN with spin–orbit coupling", "program": "dft", "known_error": "In our tests on 11 semiconductors with no atom heavier than tellurium, r²SCAN's split-off energies were typically 5% under the measured ones (in Carrier and Wei, arXiv:cond-mat/0403409), while its gaps are usually too narrow, and its spin splittings have had only one test against measurement (Sakano et al., arXiv:1205.3005)."}, "notes": ["The bands, and so the gap, were made self-consistent with spin–orbit coupling, with no atom moved.", "The crystal has an inversion, which with time reversal keeps every level twofold, so no band's spins are split.", "Coordinates of k are in the reciprocal axes of the conventional cell."], "caution": "The crystal's structure or ground state is in some doubt; see the notes after the results.", "values": {"r²SCAN_gap_without_the_coupling_eV": 1.67, "r²SCAN_gap_with_the_coupling_eV": 1.67, "valence_top_at": "near k = (0.29, 0, 0.04)", "conduction_bottom_at": "zone-boundary point k = (0.5, 0, 0)", "valence_spin_splitting_meV": 0, "valence_spin_splitting_coefficient_α_eV_Å": 0, "conduction_spin_splitting_meV": 0, "conduction_spin_splitting_coefficient_α_eV_Å": 0}, "structure": {"cell": {"a": 4.865, "b": 10.997, "c": 11.697, "beta": 102.18}, "sites": [["C", "4e", 0.0093, 0.0408, 0.1686], ["C", "4e", 0.1593, 0.65, 0.1785], ["C", "4e", 0.2369, 0.0097, 0.3727], ["C", "4e", 0.3858, 0.6997, 0.2675], ["C", "4e", 0.3961, 0.6723, 0.3876], ["H", "4e", 0.1383, 0.5413, 0.9329], ["H", "4e", 0.1929, 0.5761, 0.4988], ["H", "4e", 0.263, 0.2293, 0.5465], ["H", "4e", 0.356, 0.551, 0.8285], ["H", "4e", 0.3761, 0.0788, 0.4202], ["H", "4e", 0.4326, 0.2075, 0.9398], ["O", "4e", 0.1215, 0.6753, 0.0743], ["O", "4e", 0.1782, 0.5278, 0.637], ["O", "4e", 0.2277, 0.183, 0.7012], ["N", "4e", 0.0203, 0.0675, 0.2838], ["N", "4e", 0.1978, 0.5963, 0.4127], ["N", "4e", 0.4128, 0.2153, 0.0257], ["N", "4e", 0.4283, 0.2305, 0.7734]], "relaxed_in": "r²SCAN+rVV10", "starting_structure": "a measured one from the Crystallography Open Database"}, "ground_state": {"method": "r²SCAN+rVV10", "program": "dft", "energy_above_hull_meV_per_atom": 231, "magnetic_order": "none"}, "notes_on_the_results": {"notes": ["Without the coupling, neither edge is a threefold level that lies clear of the other bands, so no split-off energy is given.", "The remaining notes are on the crystal's structure and ground state.", "In our tests on crystals of molecules, so narrow a gap in r²SCAN+rVV10 was typically 25 to 40% narrower than HSE06's, which may itself be too narrow."]}, "run_times": {"this_property": ["r²SCAN single point, 2 runs (72 atoms): 10 s (20 k-points) and 39 s (72 k-points) on 16 vCPUs (Intel Xeon).", "r²SCAN single point with band energies, 3 runs (72 atoms, 20 k-points): from 22 s (bands at 30 k-points) to 44 s (bands at 70 k-points) on 16 vCPUs (Intel Xeon), summing to 90 s.", "r²SCAN+SOC single point with band energies (72 atoms, 20 k-points, with a search for the band edges over many further k-points): 51 s on 16 vCPUs (Intel Xeon).", "Together these used 51 vCPU-minutes."]}}